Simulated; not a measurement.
{"formula": "Pd6Pt3Cu", "space_group": "P2_1/m", "property": "relaxed structure and formation energy", "method": {"name": "r²SCAN", "program": "dft", "known_error": "On alloys and other crystals with few anions or none in our tests, it missed measured formation enthalpies by 0.05 eV per atom and volumes by 1.5% on average. Its competing phases and elements may have used any of our builds. Put on one zero, their energies agreed within 0.13 meV per atom in nine of ten, but about one magnetic run in fifty ended in another state."}, "notes": ["A learned potential took the relaxation's first steps, and DFT finished it. No distortion of lower symmetry was looked for, except any that an order of spins or orbitals brings, so the crystal may be unstable against one.", "The values with spin–orbit coupling rest on a further run, with no atom moved and the spins started along c. All the others leave it out.", "The hull is built from a list of measured and predicted phases of these elements, in the same method. Most of those were relaxed by a learned potential and then loosely by DFT, which in a few left the potential's cell as it was.", "In our tests the cohesive energies of 22 transition metals missed by 0.4 eV per atom on average, and a compound carries its elements' errors in proportion.", "The states at the Fermi level are averaged over about 0.1 eV.", "A label such as Pd1 counts that element's sites, in the structure's order.", "The formation energy is relative to fcc Pd (ferromagnetic in r²SCAN, unlike the real metal; the moments lower that metal by about 10 meV per Pd atom), fcc Pt and fcc Cu.", "Our list of phases has no other structure of this formula, so none was compared."], "caution": "Some of these results are doubtful; see the notes after them.", "values": {"formation_energy_eV_per_atom": -0.041, "energy_above_hull_meV_per_atom": 21, "cohesive_energy_eV_per_atom": 4.6, "band_gap_eV": 0.0, "states_at_fermi_level_per_eV_per_atom": 1.4, "unenhanced_sommerfeld_coefficient_mJ_per_K2_per_mol_of_atoms": 3.3, "density_g_per_cm3": 14.55, "volume_Å3_per_atom": 14.7, "magnetic_order": "ferromagnetic", "kind_of_order_is_decided_in_this_method": false, "net_moment_μB_per_formula_unit": 2.04, "formation_energy_with_spin_orbit_eV_per_atom": -0.048, "band_gap_with_spin_orbit_eV": 0.0, "dimensions_of_bonding": 3, "is_polar": false, "nearest_neighbours_Å": {"Pd–Cu": 2.63, "Pd–Pd": 2.69, "Pd–Pt": 2.74}, "neighbours": {"Pd1": "1 Cu at 2.70 Å, 7 Pd at 2.71 to 2.81 Å and 4 Pt at 2.75 Å [cuboctahedron]", "Pd2": "8 Pd at 2.69 to 2.80 Å, 2 Cu at 2.76 Å and 2 Pt at 2.79 Å [cuboctahedron]", "Pd3 and Pd6": "3 Cu at 2.63 to 2.68 Å, 5 Pd at 2.69 to 2.77 Å and 4 Pt at 2.76 to 2.84 Å [cuboctahedron]", "Pd4": "5 Pd (1 at 2.74 and 4 at 2.78 Å) and 7 Pt (3 at 2.75 and 4 at 2.77 Å) [cuboctahedron]", "Pd5": "1 Cu at 2.69 Å, 6 Pd (2 at 2.72, 2 at 2.75 and 2 at 2.78 Å) and 5 Pt (1 at 2.74, 3 at 2.78 and 1 at 2.82 Å) [cuboctahedron]", "Pt1 and Pt2": "4 Pt at 2.75 Å and 8 Pd at 2.74 to 2.84 Å [cuboctahedron]", "Pt3": "10 Pd at 2.75 to 2.81 Å and 2 Pt at 2.75 Å [cuboctahedron]", "Cu": "10 Pd at 2.63 to 2.76 Å and 2 Cu at 2.73 Å [cuboctahedron]"}, "shortest_distances_of_other_pairs_Å": {"Pt–Cu": 3.85}, "lowest_mixture_of_other_formulas": [{"formula": "Pd5Pt2Cu", "space_group": "Immm", "share_of_atoms": 0.72, "formation_energy_eV_per_atom": -0.067, "structure_is_by_analogy": true}, {"formula": "Pd5Pt3", "space_group": "R-3m", "share_of_atoms": 0.24, "formation_energy_eV_per_atom": -0.035, "structure_is_from": "Alexandria"}, {"formula": "Pt3Cu", "space_group": "Cmmm", "share_of_atoms": 0.04, "formation_energy_eV_per_atom": -0.141, "structure_is_from": "Alexandria"}], "energy_above_that_mixture_meV_per_atom": 21}, "structure": {"cell": {"a": 8.668, "b": 3.9, "c": 8.693, "beta": 90.35}, "sites": [["Pd", "2e", 0.048, 0.25, 0.3945], ["Pd", "2e", 0.1479, 0.25, 0.7011], ["Pd", "2e", 0.2385, 0.25, 0.9986], ["Pd", "2e", 0.4473, 0.25, 0.6004], ["Pd", "2e", 0.6575, 0.25, 0.1974], ["Pd", "2e", 0.858, 0.25, 0.8101], ["Pt", "2e", 0.3491, 0.25, 0.2972], ["Pt", "2e", 0.5498, 0.25, 0.9002], ["Pt", "2e", 0.7514, 0.25, 0.5043], ["Cu", "2e", 0.9513, 0.25, 0.0983]], "relaxed_in": "r²SCAN", "before_relaxation": {"source": "a calculated one from the Alexandria database", "space_group": "P2_1/m", "cell": {"a": 8.771, "b": 3.941, "c": 8.785, "beta": 90.23}, "sites": [["Pd", "2e", 0.0479, 0.25, 0.3949], ["Pd", "2e", 0.1487, 0.25, 0.7008], ["Pd", "2e", 0.2396, 0.25, 0.9989], ["Pd", "2e", 0.4479, 0.25, 0.6003], ["Pd", "2e", 0.6565, 0.25, 0.1975], ["Pd", "2e", 0.8574, 0.25, 0.8092], ["Pt", "2e", 0.3489, 0.25, 0.2975], ["Pt", "2e", 0.5497, 0.25, 0.9], ["Pt", "2e", 0.7512, 0.25, 0.5043], ["Cu", "2e", 0.9514, 0.25, 0.0985]]}}, "notes_on_the_results": {"notes": ["The relaxed crystal is itself among the listed phases, one from Alexandria.", "The magnetic order is undecided, since the lowest states are too close to rank with confidence. DFT often gives a metal weak moments that the real one lacks, so this one's may not be real.", "Its states at the Fermi level have no value with spin–orbit coupling, since the ground state and the further runs with it and without it don't all have the same net moment, which may or may not be the coupling's doing."]}, "run_times": {"relaxation_and_ground_state": ["The learned potential PET-MAD, first guess at the structure, which DFT may not use (20 atoms): 12 s on 4 vCPUs (AMD EPYC).", "r²SCAN single point (20 atoms, 36 k-points, spin-polarised): 69 s on 4 vCPUs (Intel Xeon Platinum 8488C).", "r²SCAN single point, 2 runs (20 atoms, 288 k-points): 22 s and 53 s (spin-polarised) on 16 vCPUs (AMD EPYC).", "r²SCAN relaxation (20 atoms, 126 k-points, spin-polarised, 5 steps): 49 s on 16 vCPUs (AMD EPYC).", "r²SCAN single point, 31 runs (light settings): from 42 s (20 atoms, 160 k-points) to 10 min (40 atoms, 80 k-points, spin-polarised) on 4 vCPUs, summing to 2.2 h.", "r²SCAN single point, 14 runs (spin-polarised, light settings): from 19 s (20 atoms, 160 k-points) to 5.1 min (40 atoms, 80 k-points) on 16 vCPUs, summing to 26 min.", "r²SCAN single point, 4 runs (40 atoms, 80 k-points, spin-polarised, light settings): 6 to 8 s each on one H100 GPU, summing to 30 s.", "r²SCAN single point with band energies (20 atoms, 288 k-points, bands at 228 k-points, spin-polarised): 75 s on 16 vCPUs (AMD EPYC).", "r²SCAN single point with density of states, 2 runs (20 atoms, 72 k-points, 576-point k-mesh for the density of states, spin-polarised): 5 s each on one H100 GPU.", "r²SCAN+SOC single point with density of states (20 atoms, 72 k-points, 576-point k-mesh for the density of states): 14 min on 16 vCPUs (AMD EPYC).", "Together these used 21 vCPU-hours and 40 s of an H100."]}}